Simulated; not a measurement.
{"property": "core-level binding energies and their shifts (XPS)", "surface": "bare Mo(110)", "species": "NH3 (ammonia), adsorbed whole. Its N is bonded to 1 Mo of the surface.", "structure_from": "r²SCAN+rVV10 in our DFT code relaxed it, after a search with a learned potential. It's the lowest structure found in which the adsorbate stays whole, and its reactions, which may lead lower, weren't searched for. In that functional it lies at -1.22 eV from the clean slab and the free adsorbate.", "series": ["Core levels after adsorption of the hydrides of C, N, O and F on bare Mo(110), changing the element", "Core levels after adsorption of the hydrides of group 15 on bare Mo(110), changing the element", "Core levels after adsorption of ammonia and the methylamines on bare Mo(110), changing the number of methyl groups", "Core levels after adsorption of ammonia and the primary amines, RNH2, on bare Mo(110), changing the group R", "Core levels after adsorption of NHx on bare Mo(110), changing the number of H", "Core levels after adsorption of NH3 on the close-packed faces of bare metals, changing the metal", "Core levels after adsorption of NH3 on the metals, nitrides and oxides that meet in selective deposition, changing the surface"], "slab": "The slab was cut from the bulk crystal, with 4 atomic layers. The lowest 2 are held at the bulk's places. Here its cell has 64 Mo, N and 3 H in all, on 1.12 nm², which makes 0.89 of the added species per nm².", "definition": "A binding energy is the energy that takes one electron out of that atom's core shell, with the other electrons relaxed and the nuclei held, as in the main line of an X-ray photoelectron spectrum (XPS). It counts from the Fermi level. For a shift from a gas, the clean face's work function is added. A shift is this line less the other, so that a positive one is a higher binding energy. Its initial-state part is the change in the depth of the shell's Kohn–Sham level without a hole, and its final-state part is the rest, which is negative where the hole is better screened. Satellites, multiplets and vibrations are left out.", "method": "Plane-wave PAW DFT in VASP 6.6.1, in r²SCAN, RPBE and PBEsol, all on that one structure, with a cutoff of 450 eV, real-space projectors, Gaussian smearing of 0.15 eV, a Γ-centred 3×3 mesh, and the Coulomb kernel cut off across the vacuum. The PAW files are Mo_sv, N_GW and H. Each energy is the difference of two self-consistent total energies, with and without the hole (ΔSCF). The hole is spherical and has no spin, and the rest of the core is frozen. The runs have no spin. The electron goes to the Fermi level. Our own classical correction, for a charge and its mirror image with the calculated dipole, takes out the repulsion of the hole's periodic images. Charges are Bader's, from critic2, and count the hole's own. They're only a rough guide to a shift, since a hole makes its atom's basin swell, and the border between two atoms of one element moves easily. So a species' gain of Bader electrons overstates what the hole draws from the slab, most of all where its atom is bonded to the surface. A bond here is a distance within about 0.4 Å of the sum of two covalent radii.", "scale": "The calculation gives only differences, so each functional is made to match one measured line of each element, which no shift depends on: N 1s at 405.52 eV in NH3 gas (as given by Jana and Herbert, 2023); Mo 3d5/2 at 227.9 eV from the Fermi level in molybdenum (as given by the X-Ray Data Booklet).", "known_errors": "Our lab check was on faces of metals, clean and with atoms or small molecules. r²SCAN missed 19 measured shifts of the substrate's own top atoms by 0.07 eV on average, or 20% of their mean size (RPBE by 0.06 eV and PBEsol by 0.06 eV), and by 0.1 at most, and had the right sign in 15 of the 15 of 0.2 eV or more. It missed 34 binding energies by 0.20 eV on average, or 0.05% (RPBE by 0.26 eV and PBEsol by 0.27 eV), and by 0.7 at most. In a change of those from one species or surface to another it missed by 0.29 eV, or 23% of the changes' mean size. That met our own marks. On the molecules by which we chose the PAW files, r²SCAN's shifts differed on average from those of all-electron PySCF, whose whole core relaxes, by 0.04 eV for N (1%; 8 molecules; 0.02 eV in the final-state part alone) and 0.17 eV for Mo (3%; 4 molecules; 0.04 eV in the final-state part alone). In tests on Al, Cu or Ru, a line moved by 0.02 eV on average and 0.07 at most with the holes twice as far apart, at the same coverage (6 holes, in PBEsol); by 0.01 eV on average and 0.02 at most with a finer k-mesh (6 holes, in PBEsol); by 0.04 eV on average and 0.14 at most with a cutoff of 600 eV and exact projectors (6 holes, in r²SCAN). At the top of a tall species the holes' distance moved one by 0.11 eV. No thicker slab of a metal was tested. No shift of a surface species from a free molecule was checked against measurements, and such a one also has the error of the face's vacuum level. The lines are for this coverage, and include the field of the species in the other cells. In three PBEsol tests outside metals, a quarter of the coverage moved a line by 0.14 to 0.37 eV, or 14 to 27% of the species' change to the vacuum level. A line also depends on its structure: bonds 0.02 Å shorter moved one molecule's Hf 4f by 0.22 eV.", "substrate": {"about": "Its own lines are of a hole in a supercell of 64 atoms of the bulk crystal, at the slab's calculated lattice. The scales' crystals have lattices of their own, so even a pure metal's line can differ a little from the one that sets its scale.", "binding_energy_eV": {"Mo 3d5/2": {"r²SCAN": 227.9, "RPBE": 227.9, "PBEsol": 227.9}}, "clean_face's_work_function_eV": {"r²SCAN": 4.63, "RPBE": 4.45, "PBEsol": 4.74}, "work_function_with_the_species_in_r²SCAN_eV": 3.91}, "lines": [{"line": "N 1s", "atom": "N1", "which_is": "N in NH3, bonded to 3 H, and to Mo of the surface", "atoms_like_it_with_itself": 1, "bond_lengths_ang": {"H": [1.02, 1.02, 1.02], "surface Mo": [2.29]}, "height_over_the_clean_face's_outermost_heavy_atom_ang": 2.4, "binding_energy_eV": {"r²SCAN": 400.13, "RPBE": 400.08, "PBEsol": 400.06}, "shifts": [{"from": "free NH3's N bonded to 3 H", "eV": {"r²SCAN": -0.76, "RPBE": -0.99, "PBEsol": -0.72}, "initial-state_part_in_r²SCAN_eV": 2.75, "final-state_part_in_r²SCAN_eV": -3.51}], "in_r²SCAN": {"bader_charge_without_and_with_the_hole_e": [-1.28, -1.42], "species'_gain_of_bader_electrons_with_the_hole": 0.5, "correction_for_the_hole's_images_already_included_eV": -0.01}}, {"line": "Mo 3d5/2", "atom": "Mo2", "which_is": "surface Mo bonded to 10 Mo, and to N of the species", "atoms_like_it_with_itself": 1, "bond_lengths_ang": {"Mo": "2.74 to 3.16", "species N": [2.29]}, "height_over_the_clean_face's_outermost_heavy_atom_ang": 0.1, "binding_energy_eV": {"r²SCAN": 227.85, "RPBE": 227.81, "PBEsol": 227.82}, "shifts": [{"from": "the substrate's own line", "eV": {"r²SCAN": -0.04, "RPBE": -0.08, "PBEsol": -0.07}, "initial-state_part_in_r²SCAN_eV": 0.11, "final-state_part_in_r²SCAN_eV": -0.15}], "in_r²SCAN": {"bader_charge_without_and_with_the_hole_e": [0.2, -0.24], "correction_for_the_hole's_images_already_included_eV": 0.0}}], "agreement_of_the_functionals": {"shifts_whose_sign_they_agree_on": 1, "shifts_whose_sign_they_disagree_on": 0, "other_shifts_within_0.1_eV_of_zero_in_one_or_more": 1, "their_mean_span": "0.15 eV, or 38% of the shifts' mean size"}, "clean_face's_top_atoms'_binding_energies_in_r²SCAN_eV": ["Mo bonded to 10 Mo, 0.0 Å deep: 227.71", "Mo bonded to 14 Mo, 2.1 Å deep: 228.03"], "structure": {"about": "In Å, with z along the outward normal. The atoms with lines are numbered, and the rest of the species and the slab's nearest atoms follow.", "cell_ang": [[10.891, 0.0, 0.0], [-3.63, 10.268, 0.0], [0.0, 0.0, 20.0]], "atoms": ["N1 0.00 0.00 0.00", "Mo2 0.02 -0.01 -2.29", "H -0.72 0.63 0.34", "H 0.89 0.32 0.37", "H -0.19 -0.93 0.37", "Mo -0.89 2.56 -2.45", "Mo 0.92 -2.59 -2.45", "Mo 2.75 -0.01 -2.45", "Mo -2.71 -0.02 -2.45", "Mo -0.89 -1.30 -4.57", "Mo 0.93 1.27 -4.57", "Mo -1.78 1.26 -4.55", "Mo 1.82 -1.29 -4.55", "Mo 1.84 2.57 -2.43", "Mo -1.81 -2.60 -2.43"]}, "run_times": ["the ground state of a slab in VASP, in PBEsol and then RPBE and then r²SCAN (68 atoms): 3,462 s on 16 vCPUs (AMD EPYC).", "a core hole of a slab in VASP, in PBEsol and then RPBE and then r²SCAN, 2 runs (68 atoms): 2,853 to 3,366 s each on 16 vCPUs (AMD EPYC, Intel Xeon)."]}